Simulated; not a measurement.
{"series": "A free film of a compound in the phase antipolar orthorhombic (Pbca) with (100) faces, 6 layers of cations thick, at its crystal's own lattice, with 1 × (NH3 taken up) on each face of the cell", "what_changes": "the compound", "about": "These values are gathered from the members' own records, and the series may have further members that aren't given here. A pair of members is compared in the methods that have both. The methods disagree on it if two put it in opposite orders, each by more than any stated margin, and it's otherwise too close to tell if one is within that margin. Signs are counted likewise. A percentage is null where the mean size is within the margin. Agreement between methods doesn't show that they're right.", "quantities": [{"quantity": "the mean surface energy of its two faces, against free NH3 at 0 K, in J/m²", "methods_and_checks": ["Single points, in VASP unless another code is named, on r²SCAN+rVV10 structures that the learned potential PET-MAD searched, at 0 K with static nuclei. One-shot HSE06 is HSE06's energy and levels on r²SCAN+rVV10's orbitals, without self-consistency. r²SCAN+rVV10's adsorption energies of water, with no vibrations, against 10 heats measured on oxides' powders: 39% off on average (our mark is 25%), and 10 are too large in size; the changes between them are 59% off (mark 50%), and 26 of 33 go the right way. This missed our marks. r²SCAN+rVV10's adsorption energies of water and ammonia, with no vibrations, against 6 from thermal desorption off single faces of TiO2 and MgO: 24% off on average (our mark is 25%), and 5 are too large in size; the changes between them are 40% off (mark 50%), and 6 of 6 go the right way. This met our marks. r²SCAN+rVV10's surface energies with water, against 7 measured on powders: 62% off on average (our mark is 25%), and 0 are too large in size; the changes between them are 92% off (mark 50%), and 13 of 17 go the right way. This missed our marks. A search with twice the effort, from another seed, found a lower form, by over 0.02 J/m², in 3 of 34 films with an ending or moved ions that keep their phase. The largest gain was 0.09 J/m², or 8% of their mean surface energy. The records give the forms so found, but a film with no such start may have missed as much."], "members": [{"member": "HfO2", "note": "The bare film that its change counts from is only metastable, 0.37 J/m² over one that has left the phase, in r²SCAN+rVV10.", "r²SCAN+rVV10": 1.293, "r²SCAN": 1.142, "PBEsol": 0.98, "LDA": 0.971, "one-shot HSE06": 1.085, "HSE06": 1.076}, {"member": "ZrO2", "note": "The bare film that its change counts from is only metastable, 0.33 J/m² over one that has left the phase, in r²SCAN+rVV10.", "r²SCAN+rVV10": 1.167, "r²SCAN": 1.028, "PBEsol": 0.875, "LDA": 0.88, "one-shot HSE06": 0.986, "HSE06": 0.981}, {"member": "Hf0.5Zr0.5O2", "note": "The bare film that its change counts from is only metastable, 0.36 J/m² over one that has left the phase, in r²SCAN+rVV10.", "r²SCAN+rVV10": 1.226, "r²SCAN": 1.081, "PBEsol": 0.925, "LDA": 0.923, "one-shot HSE06": 1.033, "HSE06": 1.026}], "agreement": {"margin": 0.02, "all methods": {"on_each_member's_sign": {"agree": 3, "disagree": 0}, "on_each_pair's_order": {"agree": 3, "disagree": 0}}, "r²SCAN against r²SCAN+rVV10": {"on_each_member's_sign": {"agree": 3, "disagree": 0}, "on_each_pair's_order": {"agree": 3, "disagree": 0}, "mean_difference": -0.145, "mean_absolute_difference_as_percent_of_the_mean_size": 11.8, "mean_absolute_difference_in_changes_between_members_as_percent_of_their_mean_size": 9.5}, "PBEsol against r²SCAN+rVV10": {"on_each_member's_sign": {"agree": 3, "disagree": 0}, "on_each_pair's_order": {"agree": 3, "disagree": 0}, "mean_difference": -0.302, "mean_absolute_difference_as_percent_of_the_mean_size": 24.6, "mean_absolute_difference_in_changes_between_members_as_percent_of_their_mean_size": 16.7}, "LDA against r²SCAN+rVV10": {"on_each_member's_sign": {"agree": 3, "disagree": 0}, "on_each_pair's_order": {"agree": 3, "disagree": 0}, "mean_difference": -0.304, "mean_absolute_difference_as_percent_of_the_mean_size": 24.7, "mean_absolute_difference_in_changes_between_members_as_percent_of_their_mean_size": 27.8}, "one-shot HSE06 against r²SCAN+rVV10": {"on_each_member's_sign": {"agree": 3, "disagree": 0}, "on_each_pair's_order": {"agree": 3, "disagree": 0}, "mean_difference": -0.194, "mean_absolute_difference_as_percent_of_the_mean_size": 15.8, "mean_absolute_difference_in_changes_between_members_as_percent_of_their_mean_size": 21.4}, "HSE06 against r²SCAN+rVV10": {"on_each_member's_sign": {"agree": 3, "disagree": 0}, "on_each_pair's_order": {"agree": 3, "disagree": 0}, "mean_difference": -0.201, "mean_absolute_difference_as_percent_of_the_mean_size": 16.4, "mean_absolute_difference_in_changes_between_members_as_percent_of_their_mean_size": 24.6}}}, {"quantity": "the film's energy over the compound's usual crystal, against free NH3 at 0 K, in meV per cation", "methods_and_checks": ["Single points, in VASP unless another code is named, on r²SCAN+rVV10 structures that the learned potential PET-MAD searched, at 0 K with static nuclei. One-shot HSE06 is HSE06's energy and levels on r²SCAN+rVV10's orbitals, without self-consistency. r²SCAN+rVV10's adsorption energies of water, with no vibrations, against 10 heats measured on oxides' powders: 39% off on average (our mark is 25%), and 10 are too large in size; the changes between them are 59% off (mark 50%), and 26 of 33 go the right way. This missed our marks. r²SCAN+rVV10's adsorption energies of water and ammonia, with no vibrations, against 6 from thermal desorption off single faces of TiO2 and MgO: 24% off on average (our mark is 25%), and 5 are too large in size; the changes between them are 40% off (mark 50%), and 6 of 6 go the right way. This met our marks. r²SCAN+rVV10's surface energies with water, against 7 measured on powders: 62% off on average (our mark is 25%), and 0 are too large in size; the changes between them are 92% off (mark 50%), and 13 of 17 go the right way. This missed our marks. A search with twice the effort, from another seed, found a lower form, by over 0.02 J/m², in 3 of 34 films with an ending or moved ions that keep their phase. The largest gain was 0.09 J/m², or 8% of their mean surface energy. The records give the forms so found, but a film with no such start may have missed as much."], "members": [{"member": "HfO2", "note": "The bare film that its change counts from is only metastable, 0.37 J/m² over one that has left the phase, in r²SCAN+rVV10.", "r²SCAN+rVV10": 377.6, "r²SCAN": 356.5, "PBEsol": 310.3, "LDA": 294.5, "one-shot HSE06": 353.7, "HSE06": 352.2}, {"member": "ZrO2", "note": "The bare film that its change counts from is only metastable, 0.33 J/m² over one that has left the phase, in r²SCAN+rVV10.", "r²SCAN+rVV10": 345.9, "r²SCAN": 326.0, "PBEsol": 284.7, "LDA": 271.5, "one-shot HSE06": 329.1, "HSE06": 328.2}, {"member": "Hf0.5Zr0.5O2", "note": "The bare film that its change counts from is only metastable, 0.36 J/m² over one that has left the phase, in r²SCAN+rVV10.", "r²SCAN+rVV10": 359.8, "r²SCAN": 339.2, "PBEsol": 296.0, "LDA": 281.6, "one-shot HSE06": 339.7, "HSE06": 338.5}], "agreement": {"margin": 3.0, "all methods": {"on_each_member's_sign": {"agree": 3, "disagree": 0}, "on_each_pair's_order": {"agree": 3, "disagree": 0}}, "r²SCAN against r²SCAN+rVV10": {"on_each_member's_sign": {"agree": 3, "disagree": 0}, "on_each_pair's_order": {"agree": 3, "disagree": 0}, "mean_difference": -20.5, "mean_absolute_difference_as_percent_of_the_mean_size": 5.7, "mean_absolute_difference_in_changes_between_members_as_percent_of_their_mean_size": 3.8}, "PBEsol against r²SCAN+rVV10": {"on_each_member's_sign": {"agree": 3, "disagree": 0}, "on_each_pair's_order": {"agree": 3, "disagree": 0}, "mean_difference": -64.1, "mean_absolute_difference_as_percent_of_the_mean_size": 17.8, "mean_absolute_difference_in_changes_between_members_as_percent_of_their_mean_size": 19.2}, "LDA against r²SCAN+rVV10": {"on_each_member's_sign": {"agree": 3, "disagree": 0}, "on_each_pair's_order": {"agree": 3, "disagree": 0}, "mean_difference": -78.6, "mean_absolute_difference_as_percent_of_the_mean_size": 21.8, "mean_absolute_difference_in_changes_between_members_as_percent_of_their_mean_size": 27.4}, "one-shot HSE06 against r²SCAN+rVV10": {"on_each_member's_sign": {"agree": 3, "disagree": 0}, "on_each_pair's_order": {"agree": 3, "disagree": 0}, "mean_difference": -20.3, "mean_absolute_difference_as_percent_of_the_mean_size": 5.6, "mean_absolute_difference_in_changes_between_members_as_percent_of_their_mean_size": 22.4}, "HSE06 against r²SCAN+rVV10": {"on_each_member's_sign": {"agree": 3, "disagree": 0}, "on_each_pair's_order": {"agree": 3, "disagree": 0}, "mean_difference": -21.5, "mean_absolute_difference_as_percent_of_the_mean_size": 5.9, "mean_absolute_difference_in_changes_between_members_as_percent_of_their_mean_size": 24.3}}}, {"quantity": "the film's gap, in eV", "methods_and_checks": ["Single points, in VASP unless another code is named, on r²SCAN+rVV10 structures that the learned potential PET-MAD searched, at 0 K with static nuclei. One-shot HSE06 is HSE06's energy and levels on r²SCAN+rVV10's orbitals, without self-consistency. The crystals' ionisation energies in HSE06, one-shot or self-consistent, against 9 from photoemission on oxides and GaN: 7% off on average (our mark is 10%), and 3 are too large in size; the changes between them are 71% off (mark 50%), and 24 of 27 go the right way. This missed our marks. A search with twice the effort, from another seed, found a lower form, by over 0.02 J/m², in 3 of 34 films with an ending or moved ions that keep their phase. The largest gain was 0.09 J/m², or 8% of their mean surface energy. The records give the forms so found, but a film with no such start may have missed as much. With hydrogen on the faces, the levels depend on which of several nearly tied arrangements is lowest. In 33 of our first 94 watered films with several forms, those within 0.1 eV of each other differed by over 0.5 eV in the vacuum's step, and by up to 1.9 eV, or 30% of an ionisation energy. One-shot gaps are wider than self-consistent ones by 10% in TiO2, 32% in CeO2, and within 5% of them in our other compounds that had both."], "members": [{"member": "HfO2", "note": "The bare film that its change counts from is only metastable, 0.37 J/m² over one that has left the phase, in r²SCAN+rVV10.", "r²SCAN+rVV10": 4.5, "one-shot HSE06": 5.5, "HSE06": 5.33}, {"member": "ZrO2", "note": "The bare film that its change counts from is only metastable, 0.33 J/m² over one that has left the phase, in r²SCAN+rVV10.", "r²SCAN+rVV10": 4.18, "one-shot HSE06": 5.38, "HSE06": 5.27}, {"member": "Hf0.5Zr0.5O2", "note": "The bare film that its change counts from is only metastable, 0.36 J/m² over one that has left the phase, in r²SCAN+rVV10.", "r²SCAN+rVV10": 4.25, "one-shot HSE06": 5.47, "HSE06": 5.35}], "agreement": {"margin": 0.05, "all methods": {"on_each_member's_sign": {"agree": 3, "disagree": 0}, "on_each_pair's_order": {"agree": 2, "disagree": 0, "too_close_to_tell": 1}}, "one-shot HSE06 against r²SCAN+rVV10": {"on_each_member's_sign": {"agree": 3, "disagree": 0}, "on_each_pair's_order": {"agree": 2, "disagree": 0, "too_close_to_tell": 1}, "mean_difference": 1.14, "mean_absolute_difference_as_percent_of_the_mean_size": 26.5, "mean_absolute_difference_in_changes_between_members_as_percent_of_their_mean_size": 68.7}, "HSE06 against r²SCAN+rVV10": {"on_each_member's_sign": {"agree": 3, "disagree": 0}, "on_each_pair's_order": {"agree": 2, "disagree": 0, "too_close_to_tell": 1}, "mean_difference": 1.01, "mean_absolute_difference_as_percent_of_the_mean_size": 23.4, "mean_absolute_difference_in_changes_between_members_as_percent_of_their_mean_size": 84.4}}}, {"quantity": "the crystal's ionisation energy through the film's faces, as their mean, in eV", "methods_and_checks": ["Single points, in VASP unless another code is named, on r²SCAN+rVV10 structures that the learned potential PET-MAD searched, at 0 K with static nuclei. One-shot HSE06 is HSE06's energy and levels on r²SCAN+rVV10's orbitals, without self-consistency. The crystals' ionisation energies in HSE06, one-shot or self-consistent, against 9 from photoemission on oxides and GaN: 7% off on average (our mark is 10%), and 3 are too large in size; the changes between them are 71% off (mark 50%), and 24 of 27 go the right way. This missed our marks. A search with twice the effort, from another seed, found a lower form, by over 0.02 J/m², in 3 of 34 films with an ending or moved ions that keep their phase. The largest gain was 0.09 J/m², or 8% of their mean surface energy. The records give the forms so found, but a film with no such start may have missed as much. With hydrogen on the faces, the levels depend on which of several nearly tied arrangements is lowest. In 33 of our first 94 watered films with several forms, those within 0.1 eV of each other differed by over 0.5 eV in the vacuum's step, and by up to 1.9 eV, or 30% of an ionisation energy. One-shot gaps are wider than self-consistent ones by 10% in TiO2, 32% in CeO2, and within 5% of them in our other compounds that had both."], "members": [{"member": "HfO2", "note": "The bare film that its change counts from is only metastable, 0.37 J/m² over one that has left the phase, in r²SCAN+rVV10.", "r²SCAN+rVV10": 5.83, "one-shot HSE06": 6.59, "HSE06": 6.55}, {"member": "ZrO2", "note": "The bare film that its change counts from is only metastable, 0.33 J/m² over one that has left the phase, in r²SCAN+rVV10.", "r²SCAN+rVV10": 5.77, "one-shot HSE06": 6.52, "HSE06": 6.5}, {"member": "Hf0.5Zr0.5O2", "note": "The bare film that its change counts from is only metastable, 0.36 J/m² over one that has left the phase, in r²SCAN+rVV10.", "r²SCAN+rVV10": 5.78, "one-shot HSE06": 6.54, "HSE06": 6.5}], "agreement": {"margin": 0.05, "all methods": {"on_each_member's_sign": {"agree": 3, "disagree": 0}, "on_each_pair's_order": {"agree": 0, "disagree": 0, "too_close_to_tell": 3}}, "one-shot HSE06 against r²SCAN+rVV10": {"on_each_member's_sign": {"agree": 3, "disagree": 0}, "on_each_pair's_order": {"agree": 1, "disagree": 0, "too_close_to_tell": 2}, "mean_difference": 0.757, "mean_absolute_difference_as_percent_of_the_mean_size": 13.1, "mean_absolute_difference_in_changes_between_members_as_percent_of_their_mean_size": null}, "HSE06 against r²SCAN+rVV10": {"on_each_member's_sign": {"agree": 3, "disagree": 0}, "on_each_pair's_order": {"agree": 0, "disagree": 0, "too_close_to_tell": 3}, "mean_difference": 0.723, "mean_absolute_difference_as_percent_of_the_mean_size": 12.5, "mean_absolute_difference_in_changes_between_members_as_percent_of_their_mean_size": null}}}, {"quantity": "the energy of the change from the bare film, against free NH3 at 0 K, in eV for each (NH3 taken up)", "methods_and_checks": ["Single points, in VASP unless another code is named, on r²SCAN+rVV10 structures that the learned potential PET-MAD searched, at 0 K with static nuclei. One-shot HSE06 is HSE06's energy and levels on r²SCAN+rVV10's orbitals, without self-consistency. r²SCAN+rVV10's adsorption energies of water, with no vibrations, against 10 heats measured on oxides' powders: 39% off on average (our mark is 25%), and 10 are too large in size; the changes between them are 59% off (mark 50%), and 26 of 33 go the right way. This missed our marks. r²SCAN+rVV10's adsorption energies of water and ammonia, with no vibrations, against 6 from thermal desorption off single faces of TiO2 and MgO: 24% off on average (our mark is 25%), and 5 are too large in size; the changes between them are 40% off (mark 50%), and 6 of 6 go the right way. This met our marks. r²SCAN+rVV10's surface energies with water, against 7 measured on powders: 62% off on average (our mark is 25%), and 0 are too large in size; the changes between them are 92% off (mark 50%), and 13 of 17 go the right way. This missed our marks. A search with twice the effort, from another seed, found a lower form, by over 0.02 J/m², in 3 of 34 films with an ending or moved ions that keep their phase. The largest gain was 0.09 J/m², or 8% of their mean surface energy. The records give the forms so found, but a film with no such start may have missed as much."], "members": [{"member": "HfO2", "note": "The bare film that its change counts from is only metastable, 0.37 J/m² over one that has left the phase, in r²SCAN+rVV10.", "r²SCAN+rVV10": -1.769, "r²SCAN": -1.592, "PBEsol": -1.59, "LDA": -1.965, "one-shot HSE06": -1.432, "HSE06": -1.436}, {"member": "ZrO2", "note": "The bare film that its change counts from is only metastable, 0.33 J/m² over one that has left the phase, in r²SCAN+rVV10.", "r²SCAN+rVV10": -1.588, "r²SCAN": -1.42, "PBEsol": -1.421, "LDA": -1.785, "one-shot HSE06": -1.284, "HSE06": -1.288}, {"member": "Hf0.5Zr0.5O2", "note": "The bare film that its change counts from is only metastable, 0.36 J/m² over one that has left the phase, in r²SCAN+rVV10.", "r²SCAN+rVV10": -1.669, "r²SCAN": -1.497, "PBEsol": -1.498, "LDA": -1.867, "one-shot HSE06": -1.35, "HSE06": -1.353}], "agreement": {"margin": 0.03, "all methods": {"on_each_member's_sign": {"agree": 3, "disagree": 0}, "on_each_pair's_order": {"agree": 3, "disagree": 0}}, "r²SCAN against r²SCAN+rVV10": {"on_each_member's_sign": {"agree": 3, "disagree": 0}, "on_each_pair's_order": {"agree": 3, "disagree": 0}, "mean_difference": 0.172, "mean_absolute_difference_as_percent_of_the_mean_size": 10.3, "mean_absolute_difference_in_changes_between_members_as_percent_of_their_mean_size": 5.0}, "PBEsol against r²SCAN+rVV10": {"on_each_member's_sign": {"agree": 3, "disagree": 0}, "on_each_pair's_order": {"agree": 3, "disagree": 0}, "mean_difference": 0.172, "mean_absolute_difference_as_percent_of_the_mean_size": 10.3, "mean_absolute_difference_in_changes_between_members_as_percent_of_their_mean_size": 6.6}, "LDA against r²SCAN+rVV10": {"on_each_member's_sign": {"agree": 3, "disagree": 0}, "on_each_pair's_order": {"agree": 3, "disagree": 0}, "mean_difference": -0.197, "mean_absolute_difference_as_percent_of_the_mean_size": 11.8, "mean_absolute_difference_in_changes_between_members_as_percent_of_their_mean_size": 1.1}, "one-shot HSE06 against r²SCAN+rVV10": {"on_each_member's_sign": {"agree": 3, "disagree": 0}, "on_each_pair's_order": {"agree": 3, "disagree": 0}, "mean_difference": 0.32, "mean_absolute_difference_as_percent_of_the_mean_size": 19.1, "mean_absolute_difference_in_changes_between_members_as_percent_of_their_mean_size": 18.2}, "HSE06 against r²SCAN+rVV10": {"on_each_member's_sign": {"agree": 3, "disagree": 0}, "on_each_pair's_order": {"agree": 3, "disagree": 0}, "mean_difference": 0.316, "mean_absolute_difference_as_percent_of_the_mean_size": 18.9, "mean_absolute_difference_in_changes_between_members_as_percent_of_their_mean_size": 18.2}}}, {"quantity": "the mean surface stress, in N/m", "methods_and_checks": ["Single points, in VASP unless another code is named, on r²SCAN+rVV10 structures that the learned potential PET-MAD searched, at 0 K with static nuclei. One-shot HSE06 is HSE06's energy and levels on r²SCAN+rVV10's orbitals, without self-consistency. It hasn't been checked against measurements. A search with twice the effort, from another seed, found a lower form, by over 0.02 J/m², in 3 of 34 films with an ending or moved ions that keep their phase. The largest gain was 0.09 J/m², or 8% of their mean surface energy. The records give the forms so found, but a film with no such start may have missed as much."], "members": [{"member": "HfO2", "note": "The bare film that its change counts from is only metastable, 0.37 J/m² over one that has left the phase, in r²SCAN+rVV10.", "r²SCAN+rVV10": -1.0}, {"member": "ZrO2", "note": "The bare film that its change counts from is only metastable, 0.33 J/m² over one that has left the phase, in r²SCAN+rVV10.", "r²SCAN+rVV10": -0.97}, {"member": "Hf0.5Zr0.5O2", "note": "The bare film that its change counts from is only metastable, 0.36 J/m² over one that has left the phase, in r²SCAN+rVV10.", "r²SCAN+rVV10": -0.95}]}]}